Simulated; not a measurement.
{"formula": "CdGa4Bi4S", "space_group": "R3m", "property": "band gap", "method": {"name": "HSE06, without phonons or spin–orbit coupling, but for the values that name the coupling", "program": "dft", "known_error": "In our tests HSE06 closed several narrow gaps, of up to 0.3 eV, and an optical one of 0.75 eV. A zero can also be false where the real crystal has a lower symmetry."}, "notes": ["The calculation keeps the crystal's symmetry, so it could miss a gap that needs orbitals or charges to order, or atoms to pair.", "The change that spin–orbit coupling makes to the gap is from HSE06 made self-consistent with it.", "A gap that the coupling opens usually lies between inverted bands."], "caution": "The crystal's structure or ground state is in some doubt; see the notes after the results.", "values": {"band_gap_eV": 0.0, "band_gap_with_spin_orbit_eV": 0.05}, "structure": {"cell": {"a": 4.414, "c": 53.722}, "sites": [["Cd", "3a", 0, 0, 0], ["Ga", "3a", 0, 0, 0.1946], ["Ga", "3a", 0, 0, 0.3915], ["Ga", "3a", 0, 0, 0.5962], ["Ga", "3a", 0, 0, 0.7929], ["Bi", "3a", 0, 0, 0.1436], ["Bi", "3a", 0, 0, 0.5453], ["Bi", "3a", 0, 0, 0.742], ["Bi", "3a", 0, 0, 0.9468], ["S", "3a", 0, 0, 0.3483]], "relaxed_in": "r²SCAN+rVV10", "starting_structure": "a calculated one, made by putting other elements into a structure from the Materials Project or the Crystallography Open Database and relaxing it with the learned potential PET-OMat"}, "ground_state": {"method": "r²SCAN+rVV10", "program": "dft", "energy_above_hull_meV_per_atom": 23, "band_gap_eV": 0.0, "band_gap_with_spin_orbit_eV": 0.0, "magnetic_order": "none"}, "notes_on_the_results": {"notes": ["The bands touch, cross or nearly do, so any gap is under 0.05 eV.", "The band edges aren't followed once the gap has closed, so how far the bands overlap or have crossed is unknown.", "The remaining notes are on the crystal's structure and ground state.", "The ground state's bands, in r²SCAN+rVV10, touch or overlap only slightly, and that functional can close a real gap."]}, "run_times": {"this_property": ["HSE06 single point with band energies (10 atoms, 64 k-points, bands at 3 k-points): 2.5 min on 16 vCPUs (AMD EPYC).", "HSE06+SOC single point (10 atoms, 64 k-points): 4.0 min on 16 vCPUs (AMD EPYC).", "HSE06+SOC single point with band energies, 6 runs (10 atoms, 64 k-points): from 6.0 min (bands at 3 k-points) to 12 min (bands at 15 k-points) on 32 vCPUs (AMD EPYC), summing to 49 min.", "Together these used 28 vCPU-hours."]}}